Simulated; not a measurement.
{"formula": "Ag2SO4", "space_group": "Fddd", "property": "point defect", "of": {"defect": "N on O's site"}, "method": {"name": "HSE06 supercell at one k-point, with the atoms held where r²SCAN left them after a search in PBEsol, and corrected for its size", "program": "VASP 6.6.1, with our DFT code for the band gap and the permittivities, and pydefect 0.10.1 for the correction", "known_error": "Only two deep acceptors' levels were checked, which were 0.06 and 0.13 eV deeper than measured; it binds localised holes less deeply than our study in r²SCAN, by up to 2 eV in the widest gaps."}, "notes": ["Charges from +1 to −1 were calculated, in a supercell of 56 atoms whose images lie 10.0 Å apart. There, at one mean-value k-point, away from Γ, VASP relaxed ten defect structures with PBEsol, and then, with r²SCAN, the best at each charge that the defect held. A relaxation stops, often at its first step in the second functional, once it is predicted to gain under 4 meV more in the first or 8 meV in the second, and that gain is counted. One that runs out of steps may have up to 50 meV left. The size correction (after Kumagai and Oba) uses a static permittivity of 6.1 to 15.6 by axis.", "Each charge's spin was chosen at a k-point that splits degenerate levels, and in PBEsol unless another came close there, so a higher one may be the true one. Only the nearest neighbours are listed, so longer bonds may be left out.", "The remaining notes are on the crystal's structure and ground state.", "r²SCAN puts Cu's and Ag's filled d levels too high, so such a compound's gap is typically 0.8 to 1.5 eV too narrow, and can close."], "caution": "Some of these results are doubtful; see the notes after them.", "values": {"host_band_gap_eV": 3.01, "stable_charges": [1, 0, -1], "transition_levels": [{"charges": "+1/0", "above_valence_band_eV": 0.4, "below_conduction_band_eV": 2.61}, {"charges": "0/-1", "above_valence_band_eV": 1.24, "below_conduction_band_eV": 1.77}]}, "structure": {"origin_choice": 2, "cell": {"a": 5.573, "b": 10.963, "c": 12.541}, "sites": [["Ag", "16f", 0.125, 0.4263, 0.125], ["S", "8a", 0.125, 0.125, 0.125], ["O", "32h", 0.0267, 0.2955, 0.4436]], "relaxed_in": "r²SCAN", "starting_structure": "a measured one from the Crystallography Open Database"}, "ground_state": {"method": "r²SCAN", "program": "our DFT code", "energy_above_hull_meV_per_atom": 0, "magnetic_order": "none"}, "notes_on_the_results": {"notes": ["VASP then ran HSE06 on four of the defect's structures and on the perfect cell, with the atoms held. Those are the states that were stable in r²SCAN or might become so, and the hybrid hasn't tested any other charge. The valence-band top is the perfect cell's highest level, moved by r²SCAN's step from its k-point to the true top, and the gap of 3.0 eV is HSE06's by our DFT code.", "As the Fermi level rises through the gap, the defect's charge goes from +1 to 0, then −1. (+1/0) lies 0.40 eV above the valence-band top and 2.61 eV below the conduction-band bottom. (0/−1) lies 1.24 eV above the valence-band top and 1.77 eV below the conduction-band bottom.", "Counting from the valence-band top, the study from r²SCAN's energies, in the same gap, has (+1/0) unsettled at 0.78 eV; (0/−1) at 1.46 eV. That study's energy at a charge of 0 isn't plain r²SCAN's, whose self-interaction tends to spread a carrier. The trapped hole's energy is taken from its orbital, as calculated in the same structure without that carrier.", "At a charge of −1, it has 1 S at 1.54 Å and 3 Ag at 2.15 to 2.27 Å, where O had 1 S at 1.49 Å and 1 Ag at 2.36 Å, and one Ag atom has moved 1.1 Å off its site. At a charge of 0, with one unpaired electron and 56% of the atoms' spin on one N and one Ag, it has 1 S at 1.57 Å and 3 Ag at 2.16 to 2.29 Å, where O had 1 S at 1.49 Å. At a charge of +1, with two unpaired electrons and 49% of the atoms' spin on one N and one Ag, it has 1 S at 1.62 Å and 3 Ag at 2.14 to 2.26 Å, where O had 1 S at 1.49 Å and 1 Ag at 2.36 Å, and lies 0.3 Å off the site, and one Ag atom has moved 0.8 Å off its site.", "At a charge of +1, HSE06 leaves a force of 1.5 eV/Å, net of any in the perfect cell, on an atom, so that state might gain up to some tenths of an eV by relaxing. With self-interaction taken out, the study in r²SCAN traps a hole 1.46 eV from the valence-band top, at a charge of 0. Methods can differ by half an eV or more on such a carrier, even on one structure.", "HSE06 often makes so wide a gap too narrow, by a few tenths of an eV or, in the widest, by over 2 eV, so levels may lie further from one edge or both than is given, and one just inside the true gap may be missed.", "The remaining notes are on the crystal's structure and ground state.", "Its cell's b ends 7% longer than in the measured structure from which it began, which is beyond the usual error."]}, "run_times": {"this_property": ["Our DFT code, r²SCAN single point (14 atoms, 4×4×4 k-mesh): 10 s on 4 vCPUs (AMD EPYC).", "Our DFT code, HSE06 single point with band energies (14 atoms, 4×4×4 k-mesh, bands at 1 k-point): 40 s on 16 vCPUs (AMD EPYC).", "Our DFT code, r²SCAN single point with band energies (14 atoms, 162 k-points, bands at 4 k-points): 15 s on 4 vCPUs (AMD EPYC).", "Our DFT code, r²SCAN DFPT Γ-point phonons, permittivity and Born charges with their ground state (14 atoms, 96 k-points, further k-points of its own for the field's response): 38 s on 16 vCPUs (AMD EPYC).", "pydefect, finite-size charge corrections, 17 runs: 2 to 3 s each on 4 vCPUs, summing to 38 s.", "Its runs, timed or not, include those on the perfect crystal, and the semilocal search for the defect's structures."]}}